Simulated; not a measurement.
{"formula": "AlSb", "space_group": "F-43m", "property": "the cohesive energy, and the share of it that comes from correlation", "method": {"name": "AFQMC on cohesion, starting from the crystal as relaxed in r²SCAN+rVV10", "program": "Our DFT code; VASP 6.6.1", "as_run": ["Our DFT code calculated the energy by auxiliary-field quantum Monte Carlo (AFQMC) for the structure that r²SCAN+rVV10 relaxed, in a supercell of 8 atoms at one k-point, with a basis made from PBEsol's orbitals. VASP carried it to the infinite crystal by the random-phase approximation (RPA) on Hartree–Fock orbitals."], "by_quantity": ["cohesive energy: AFQMC"], "in_general": "Auxiliary-field quantum Monte Carlo (AFQMC), without a constraint, in a supercell of up to 168 electrons, carried to the infinite crystal by Hartree–Fock and the random-phase approximation (RPA). It leaves out vibrations and spin–orbit coupling. Our DFT code does the random walk, with harder atomic datasets than a ground state's, at their own cutoff. VASP gives Hartree–Fock and the RPA. Our own scripts choose the supercells, extrapolate in the basis and the k-mesh, and add the parts.", "caveats": ["The error is judged from tests against measurements, the walk's noise and the supercell's shape."]}, "notes": ["Our DFT code calculated the energy by auxiliary-field quantum Monte Carlo (AFQMC) for the structure that r²SCAN+rVV10 relaxed, in a supercell of 8 atoms at one k-point, with a basis made from PBEsol's orbitals. VASP carried it to the infinite crystal by the random-phase approximation (RPA) on Hartree–Fock orbitals.", "The error is judged from tests against measurements, the walk's noise and the supercell's shape. Much of it cancels between two forms of one formula, whose corrections have differed by about 0.02 eV per atom in our runs. The walk had 104 orbitals, and was carried to a complete basis by walking with more for each electron in a cell of 2 atoms."], "caution": "Some of these results are doubtful; see the notes after them.", "values": {"cohesive_energy_by_AFQMC_in_eV_per_atom": 3.49, "correction_by_AFQMC_to_the_cohesive_energy_in_eV_per_atom": -0.02, "share_of_the_cohesive_energy_that_comes_from_correlation_in_%": 47}, "structure": {"cell": {"a": 6.159}, "sites": [["Al", "4a", 0, 0, 0], ["Sb", "4c", 0.25, 0.25, 0.25]], "relaxed_in": "r²SCAN+rVV10", "starting_structure": "a measured one from the Crystallography Open Database"}, "notes_on_the_results": {"notes": ["Cohesive energy by AFQMC: 3.49 ± 0.10 eV per atom, from free atoms that are calculated in the same way, without zero-point motion.", "r²SCAN+rVV10 itself gives 3.51 eV per atom, so the correction by AFQMC is −0.02 ± 0.10.", "That correction is no more than its error, so it doesn't settle whether the two methods disagree.", "On the same structure, Hartree–Fock gives 1.86 eV per atom, and with the RPA's correlation on its orbitals it gives 3.11. The walk adds 0.38 to that, since the RPA overstates the free atoms' correlation more than the crystal's. So correlation gives 47 ± 1% of the cohesive energy."], "on_the_method": {"uncertainty_of_the_calculation": {"cohesive energy": "0.1 eV per atom"}}}, "run_times": {"this_calculation": ["Our DFT code, PBEsol ground state (2 atoms, 4×4×4 k-mesh): 1 s on 4 vCPUs (Intel Xeon).", "Our DFT code, free-projection AFQMC energy with its PBEsol orbitals, 4 runs (1 k-point): from 6 s (2 atoms, 8 correlated electrons, 26 orbitals, statistical error of 0.6 meV per atom) to 3.8 min (8 atoms, 32 correlated electrons, 104 orbitals, statistical error of 0.6 meV per atom) on 16 vCPUs (Intel Xeon), summing to 5.1 min."]}}